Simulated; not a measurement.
{"formula": "C3H3Br2Cu2N3", "space_group": "P6_3mc", "property": "electric field gradients and quadrupole couplings", "method": {"name": "r²SCAN+rVV10", "program": "dft", "known_error": "In our tests on 74 crystals, 83 quadrupole couplings of various elements lay typically 10% from the measured ones, and within 25% four times in five, though small ones can be far off."}, "notes": ["The gradients are for atoms at rest. Vzz is the tensor's principal value of largest size. A coupling is the size of eQVzz/h, for the isotope's tabulated quadrupole moment Q (Stone, IAEA, INDC(NDS)-0833, 2021). A site's number counts its element's sites in the structure's order.", "Our tests had no ²H, and no ¹⁴N in a molecule. Where water or a CH₃, NH₃ or NH₄ group turns, a measured coupling is an average, and can be far smaller.", "The remaining notes are on the crystal's structure and ground state.", "r²SCAN binds monovalent Cu in halides too weakly against divalent Cu and the metal, by 0.3 to 0.5 eV for each Cu atom in our tests against measurement. So it makes the real CuCl, CuBr and CuI unstable, and halides with less Cu too stable.", "r²SCAN+rVV10 puts Cu's and Ag's filled d levels too high, so such a compound's gap is typically 0.6 to 1.1 eV too narrow, and can close."], "caution": "Some of these results are doubtful; see the notes after them.", "structure": {"cell": {"a": 14.071, "c": 6.31}, "sites": [["Cu", "6c", 0.0988, 0.9012, 0], ["Cu", "6c", 0.4649, 0.5351, 0.4847], ["C", "6c", 0.2416, 0.7584, 0.472], ["C", "12d", 0.1081, 0.3775, 0.238], ["N", "6c", 0.1672, 0.8328, 0.1625], ["N", "12d", 0.1424, 0.4521, 0.3929], ["H", "6c", 0.2684, 0.7316, 0.6094], ["H", "12d", 0.0267, 0.3487, 0.1738], ["Br", "6c", 0.095, 0.905, 0.622], ["Br", "6c", 0.4404, 0.5596, 0.8747]], "relaxed_in": "r²SCAN+rVV10", "starting_structure": "a measured one from the Crystallography Open Database"}, "values": {"sites": {"Cu1": {"Vzz_1e21_V_per_m2": -4.19, "asymmetry": 0.26, "Vzz_axis": "towards a neighbouring N", "isotope": "63Cu", "quadrupole_coupling_size_MHz": 22.3, "highest_NQR_line_MHz": 11.3}, "Cu2": {"Vzz_1e21_V_per_m2": 5.7, "asymmetry": 0.12, "Vzz_axis": "at 62° to its shortest bond (to N)", "isotope": "63Cu", "quadrupole_coupling_size_MHz": 30.3, "highest_NQR_line_MHz": 15.2}, "C1": {"Vzz_1e21_V_per_m2": 3.2, "asymmetry": 0.91}, "C2": {"Vzz_1e21_V_per_m2": 3.28, "asymmetry": 0.89}, "N1": {"Vzz_1e21_V_per_m2": -6.51, "asymmetry": 0.14, "isotope": "14N", "quadrupole_coupling_size_MHz": 3.22, "highest_NQR_line_MHz": 2.52}, "N2": {"Vzz_1e21_V_per_m2": -6.56, "asymmetry": 0.2, "isotope": "14N", "quadrupole_coupling_size_MHz": 3.24, "highest_NQR_line_MHz": 2.59}, "H1": {"Vzz_1e21_V_per_m2": 2.68, "asymmetry": 0.08, "isotope": "2H", "quadrupole_coupling_size_MHz": 0.185, "highest_NQR_line_MHz": 0.142}, "H2": {"Vzz_1e21_V_per_m2": 2.72, "asymmetry": 0.08, "isotope": "2H", "quadrupole_coupling_size_MHz": 0.188, "highest_NQR_line_MHz": 0.145}, "Br1": {"Vzz_1e21_V_per_m2": -15.5, "asymmetry": 0.11, "isotope": "79Br", "quadrupole_coupling_size_MHz": 116, "highest_NQR_line_MHz": 57.9}, "Br2": {"Vzz_1e21_V_per_m2": -14.2, "asymmetry": 0.29, "isotope": "79Br", "quadrupole_coupling_size_MHz": 106, "highest_NQR_line_MHz": 53.9}}}, "ground_state": {"method": "r²SCAN+rVV10", "program": "dft", "energy_above_hull_meV_per_atom": 186, "magnetic_order": "none"}, "notes_on_the_results": {"notes": ["By Löwdin's projections, Cu1's d orbitals hold 9.81 electrons, and dxy + dx²−y² − (dxz + dyz)/2 − dz² is +0.05, with z along the axis of Vzz; Cu2's d orbitals hold 9.76 electrons, and dxy + dx²−y² − (dxz + dyz)/2 − dz² is +0.03, with z along the axis of Vzz. These counts move charge from anions to cations, so they compare only between sites with like neighbours, and to about 0.03 electron. A positive imbalance makes Vzz more positive, but uneven p orbitals, which aren't counted, often outweigh it.", "Where the asymmetry is near 1, Vzz's sign and axis say little."]}, "run_times": {"this_property": ["r²SCAN+rVV10 single point with electric field gradients (78 atoms, 54 k-points): 2.0 min on 16 vCPUs (Intel Xeon).", "r²SCAN+rVV10 single point (78 atoms, 54 k-points): 88 s on 16 vCPUs (AMD EPYC).", "Together these used 55 vCPU-minutes."]}}